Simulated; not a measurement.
{"what": "Modifying a surface, as before an etch: added Cl, on bare Pt(110)", "coverage": "8 Cl atoms in the cell, which is 9.2 per nm², or 1 for each (1×1) cell of the unreconstructed face", "series": "The coverage changes, through 1, 2, 4, 6, 8, 12 and 16 in the cell.", "method": "Plane-wave PAW DFT in our DFT code, with a smooth cutoff centred on 570 eV, a shifted 3×4 mesh, a dipole correction, and Gaussian smearing of 0.2 eV, extrapolated to zero. Slabs and gases were relaxed in r²SCAN+rVV10. RPBE and rev-vdW-DF2 are single points on the r²SCAN+rVV10 structures and lattice, and of those only rev-vdW-DF2 has dispersion. The cell keeps the untreated lattice, so a modified layer can be strained. Energies have no zero-point, thermal or spin–orbit terms, and none is a barrier. Each slab's energy had a search for lower electronic states, spin-polarised ones included. Each gas is the lowest of a few shapes, in each functional's own lowest spin, which needn't be the measured ground state.", "starting_surface": "Pt₆₄, over 87.2 Å². The slab was cut from the bulk crystal, with 8 atomic layers. The lowest 3 are held at the bulk's places. It lacks any reconstruction that needs a larger cell or another number of atoms, which the real clean face can have.", "search": "Basin hopping with short anneals, on the learned potentials PET-MAD-XS and PET-MAD-S (1.6), which have no spin, tried 13,359 structures, with the added atoms on the surface, in its bonds and beneath it. The lowest structures on like materials and at a lower coverage (repeated at other sites) were also tried here, first on a learned potential. The surface's own atoms could move, but none was added or lost. A structure didn't count if a molecule had come off, if two like added atoms had bonded, if one lay among the held atoms, or if it stood over 6 Å above the starting top. DFT calculated 16 of them and relaxed 13, with PET-MAD-S choosing the optimiser's steps. The lowest in this cell needn't be the real surface's form, nor one that it can reach.", "known_errors": "This kind's check against measurements passed for structures, and missed for energies and levels. In r²SCAN+rVV10, 25 bond lengths of adatoms on metals, Si and Ge were off by a mean 1.3% (0.03 Å), and the commonest site was right in all 30 layers, though for I on Ni(100) the lowest structure was a rebuilt one, and not the measured overlayer. It overbound H, O, Cl and I on metals by a mean 12% of the bond to the free atom (0.41 eV in 14 cases, against a mark of 8%), and by 28% in the four with a halogen. On those 14, rev-vdW-DF2 erred by 12% and RPBE by 5%. They take the lowest calculated coverage, which can be below the measured one. In r²SCAN+rVV10, eight changes of a work function, ionisation energy or electron affinity were off by a mean 38% (0.51 eV, against a mark of 25%), and 11 of 12 measured signs were right. The largest error was 87% (2.6 eV), for O on diamond, where the search found a rebuilt layer that the real surface needn't have. Against nine measured enthalpies of reactions among main-group gases, the bare electronic energies were off by a mean 2% (0.16 eV) in r²SCAN+rVV10, 8% in RPBE, 5% in rev-vdW-DF2 and 2% in HSE06. Against four of tungsten's fluorides, which also lack spin–orbit coupling, r²SCAN+rVV10 overbound by a mean 7% (0.9 eV). Removal energies haven't been checked against measurements, and aren't etch rates. They can jump by several eV between coverages, with how well the hole heals. Of about 1,600 whose remaining atoms another calculation also reached, a fifth were over 10% lower with the rest in its lowest known form. RPBE's removal energies can be far below the others'. In one test each on Si, TiN and HfO₂, relaxing the slabs in RPBE at its own volume raised them by 1, 5 and 19% (up to 0.65 eV), which closed under a fifth of that difference. A second search, twice as hard and from another seed, ended over 0.05 eV a cell above or below the first in 3 of 78 plain overlayers, and in 33 of 76 rebuilt layers. Those 33 differed by a median 3% of the mean reaction energy (0.04 eV), and four by over 10%. On the same structures and one k-point, VASP differed from our DFT code by a mean 0.7% in both 173 reaction energies (0.01 eV) and 100 removal energies (0.03 eV).", "doubts": ["Some of these results are doubtful; see the notes after them."], "lowest_structure_in_r²SCAN+rVV10": "The added atoms lie on the surface, and break none of its back bonds.", "reaction_energies_eV (negative is downhill)": [{"reaction": "1/2 Cl₂(g) → Cl(surface)", "mean_from_the_starting_surface": {"r²SCAN+rVV10": -1.73, "RPBE": -1.06, "rev-vdW-DF2": -1.57}, "methods_on_its_sign": "they agree", "mean_from_6_to_8_in_the_cell": {"r²SCAN+rVV10": -1.15, "RPBE": -0.33, "rev-vdW-DF2": -1.02}}, {"reaction": "Cl(g) → Cl(surface)", "mean_from_the_starting_surface": {"r²SCAN+rVV10": -3.04, "RPBE": -2.36, "rev-vdW-DF2": -2.98}, "methods_on_its_sign": "they agree"}, {"reaction": "HCl(g) → Cl(surface) + 1/2 H₂(g)", "mean_from_the_starting_surface": {"r²SCAN+rVV10": -0.77, "RPBE": -0.16, "rev-vdW-DF2": -0.71}, "methods_on_its_sign": "they agree"}], "taking_off_an_atom": {"about": "The energy to take one atom of the surface into the gas, alone or with ligands from within 5 Å. PET-MAD-S ranked up to 12 unlike atoms that have enough within that reach, mostly with only their own and the nearest others, and DFT relaxed what the easiest of those left behind. That had no further search, so each value is an upper bound on its reaction's energy in this cell. A lone atom was taken from a modified site. Bonds and moves are net changes, since a like atom can drop into the hole. Only these products were tried.", "from_this_surface": [{"leaves_as": "PtCl(g)", "its_unpaired_electrons_in_r²SCAN+rVV10": 1, "energy_eV": {"r²SCAN+rVV10": 5.24, "RPBE": 3.22, "rev-vdW-DF2": 4.93}, "methods_on_the_sign": "they agree", "bonds_cut": {"Pt–Pt": 7}, "its_ligands": "It had 1 of its 1 ligand already.", "atoms_tried": 5, "largest_move_of_the_rest_Å": 0.19, "doubts": ["Some of these results are doubtful; see the notes after them."], "notes_on_the_results": {"doubts": ["In r²SCAN+rVV10 the program warned of: unconfirmed nonmagnetic state."]}}, {"leaves_as": "PtCl₂(g)", "its_unpaired_electrons_in_r²SCAN+rVV10": 2, "energy_eV": {"r²SCAN+rVV10": 3.58, "RPBE": 0.91, "rev-vdW-DF2": 3.28}, "methods_on_the_sign": "they agree", "bonds_cut": {"Pt–Pt": 7, "Pt–Cl": 2}, "net_bonds_gained_by_the_rest": {"Pt–Cl": 1}, "its_ligands": "It had 2 of its 2 ligands already.", "atoms_tried": 4, "largest_move_of_the_rest_Å": 1.39, "doubts": ["Some of these results are doubtful; see the notes after them."], "notes_on_the_results": {"doubts": ["In r²SCAN+rVV10 the program warned of: unconfirmed nonmagnetic state."]}}, {"leaves_as": "PtCl₄(g)", "its_unpaired_electrons_in_r²SCAN+rVV10": 2, "energy_eV": {"r²SCAN+rVV10": 4.7, "RPBE": 1.46, "rev-vdW-DF2": 4.27}, "methods_on_the_sign": "they agree", "bonds_cut": {"Pt–Pt": 7, "Pt–Cl": 6}, "net_bonds_gained_by_the_rest": {"Pt–Cl": 2}, "its_ligands": "It had 1 of its 4 ligands, and took 3 from other atoms.", "atoms_tried": 2, "largest_move_of_the_rest_Å": 1.47, "doubts": ["Some of these results are doubtful; see the notes after them."], "with_the_rest_in_its_lowest_known_form": {"about": "Another calculation reached a lower structure of the remaining atoms, by taking PtCl₂ off the surface with added Cl (6 in the cell). Getting there from this one may take several hops, which weren't calculated.", "energy_eV": {"r²SCAN+rVV10": 4.55, "RPBE": 1.22, "rev-vdW-DF2": 4.11}, "doubts": ["Some of these results are doubtful; see the notes after them."], "notes_on_the_results": {"doubts": ["In r²SCAN+rVV10 the program warned of: unconfirmed nonmagnetic state."]}}, "notes_on_the_results": {"doubts": ["In r²SCAN+rVV10 the program warned of: unconfirmed nonmagnetic state."]}}], "from_the_starting_surface": [{"leaves_as": "Pt(g)", "its_unpaired_electrons_in_r²SCAN+rVV10": 2, "energy_eV": {"r²SCAN+rVV10": 6.12, "RPBE": 4.68, "rev-vdW-DF2": 5.86}, "methods_on_the_sign": "they agree", "bonds_cut": {"Pt–Pt": 7}, "atoms_tried": 3, "largest_move_of_the_rest_Å": 0.16, "doubts": ["Some of these results are doubtful; see the notes after them."], "notes_on_the_results": {"doubts": ["It's magnetic in r²SCAN+rVV10 (15.1 μB over all atoms) but hardly or not at all in RPBE, so that may be r²SCAN's known excess of magnetism.", "In r²SCAN+rVV10 the program warned of: unconfirmed state.", "In RPBE the program warned of: unconfirmed state.", "In rev-vdW-DF2 the program warned of: unconfirmed state."]}}]}, "the_modified_layer": {"about": "All in r²SCAN+rVV10, as means over each group. For the surface's own atoms, two numbers are the values before and after the modification. Bonds are judged by distance. A back bond joins two of the starting surface's atoms, other than H and terminal groups, and counts as broken once it's 25% longer or another atom has gone into it. ICOHP (more negative for a stronger covalent bond, and not a bond energy) and the bond order ICOBI come from our DFT code's own, still provisional projection, and compare only between bonds of the same elements. Bader's charges are left out where their basins are in doubt. Löwdin's depend on the projection, and show only trends.", "added_atoms": [{"atoms": "4 Cl, bonded to 2 Pt", "height_over_those_Å": 1.48, "Bader_charge_e": -0.27, "Löwdin_charge_e": -0.21, "Cl–Pt": {"length_Å": 2.456, "ICOHP_eV": -1.96, "ICOBI": 0.31}}, {"atoms": "4 Cl, bonded to 1 Pt", "height_over_those_Å": 2.24, "Bader_charge_e": -0.31, "Löwdin_charge_e": -0.28, "Cl–Pt": {"length_Å": 2.238, "ICOHP_eV": -3.55, "ICOBI": 0.53}}], "lowest_and_highest_added_atom_over_the_starting_top_Å": [1.65, 2.3], "mean_distance_to_the_nearest_like_added_atom_Å": {"Cl": 3.46}, "the_surface's_atoms": [{"atoms": "4 Pt, bonded to 1 Cl of the added atoms", "rise_Å": 0.06, "Bader_charge_e": [-0.03, 0.21], "change_of_Löwdin_charge_e": 0.21, "size_of_the_Hirshfeld_moment_μB": [0.37, 0], "back_bonds_an_atom": {"before": 7.0, "kept": 7.0}, "kept_back_bonds": {"to": "Pt", "length_Å": [2.706, 2.743], "ICOHP_eV": [-1.25, -1.15], "ICOBI": [0.221, 0.188]}}, {"atoms": "4 Pt, bonded to 2 Cl of the added atoms", "rise_Å": 0.17, "Bader_charge_e": [-0.03, 0.29], "change_of_Löwdin_charge_e": 0.31, "size_of_the_Hirshfeld_moment_μB": [0.37, 0], "back_bonds_an_atom": {"before": 7.0, "kept": 7.0}, "kept_back_bonds": {"to": "Pt", "length_Å": [2.706, 2.791], "ICOHP_eV": [-1.25, -1.04], "ICOBI": [0.221, 0.182]}}], "broken_back_bonds_in_the_cell": 0, "the_cell's_net_and_summed_absolute_moments_μB": {"before": [19.29, 19.3]}}, "levels_eV": {"work_function_before_and_after": {"r²SCAN+rVV10": [5.34, 6.7], "RPBE": [5.12, 6.33], "rev-vdW-DF2": [5.57, 6.59]}, "its_change": {"r²SCAN+rVV10": 1.36, "RPBE": 1.21, "rev-vdW-DF2": 1.02}}, "other_structures": {"others_that_r²SCAN+rVV10_relaxed_to_within_0.01_to_0.2_eV_a_cell": 3, "some_with_other_sites_or_bonds (which needn't be the next lowest)": [{"r²SCAN+rVV10_energy_above_this_one_eV_a_cell": 0.03, "added_atoms": "6 Cl bonded to 2 Pt; 2 Cl bonded to 1 Pt. Broken bonds of the surface's own: 7. New ones: 1."}]}, "structure": {"about": "Relaxed in r²SCAN+rVV10, in Cartesian Å, and without its 40 deepest atoms.", "cell": [[11.102, 0.0, 0.0], [0.0, 7.851, 0.0], [0.0, 0.0, 29.0]], "added": ["Cl 0.00 0.00 13.90", "Cl 0.00 3.93 13.90", "Cl 5.55 3.92 13.90", "Cl 5.55 7.85 13.90", "Cl 2.78 1.96 13.26", "Cl 2.78 5.89 13.26", "Cl 8.33 5.89 13.26", "Cl 8.33 1.96 13.26"], "others": ["Pt 2.78 0.00 11.78", "Pt 2.78 3.93 11.78", "Pt 8.33 0.00 11.78", "Pt 8.33 3.93 11.78", "Pt 0.00 7.85 11.66", "Pt 0.00 3.92 11.66", "Pt 5.55 7.85 11.66", "Pt 5.55 3.92 11.66", "Pt 9.70 5.89 10.36", "Pt 9.70 1.96 10.36", "Pt 4.15 5.89 10.35", "Pt 4.15 1.96 10.35", "Pt 1.40 5.89 10.35", "Pt 1.40 1.96 10.35", "Pt 6.95 5.89 10.35", "Pt 6.95 1.96 10.35", "Pt 11.10 3.92 9.00", "Pt 11.10 7.85 9.00", "Pt 5.55 3.92 9.00", "Pt 5.55 7.85 9.00", "Pt 8.33 0.00 8.95", "Pt 8.33 3.93 8.95", "Pt 2.77 3.93 8.95", "Pt 2.77 0.00 8.95"]}, "notes_on_the_results": {"doubts": ["In r²SCAN+rVV10 the program warned of: unconfirmed nonmagnetic state.", "Of the starting surface: It's magnetic in r²SCAN+rVV10 (19.3 μB over all atoms) but hardly or not at all in RPBE, so that may be r²SCAN's known excess of magnetism.", "Of the starting surface: In r²SCAN+rVV10 the program warned of: unconfirmed state.", "Of the starting surface: In RPBE the program warned of: unconfirmed state.", "Of the starting surface: In rev-vdW-DF2 the program warned of: unconfirmed state."]}, "run_times": ["r²SCAN+rVV10 relaxation of the starting surface in our DFT code, with other functionals' single points (64 atoms): 4,188 s on 16 vCPUs (AMD EPYC).", "r²SCAN+rVV10 relaxations of a gas in our DFT code, with other functionals' single points, 8 runs (1 to 5 atoms): 29 to 3,098 s each on 8 vCPUs (AMD EPYC, Intel Xeon).", "relaxations with the treatment undone, on the learned potential PET-MAD-S (1.6): 26 s on 32 vCPUs (AMD EPYC).", "r²SCAN+rVV10 relaxations of the surfaces that products leave behind, in our DFT code, with other functionals' single points, 2 runs (63 to 67 atoms): 1,064 to 6,039 s each on 32 vCPUs (AMD EPYC).", "basin hopping on the learned potentials PET-MAD-XS and PET-MAD-S (1.6), 2 runs (72 atoms): 819 to 1,240 s each on 16 vCPUs (AMD EPYC, Intel Xeon).", "r²SCAN+rVV10 relaxations of a coverage's candidates in our DFT code, with other functionals' single points (72 atoms): 11,660 s on 32 vCPUs (AMD EPYC).", "relaxations with a learned potential, and not DFT, 2 runs (72 atoms): 1 s each on one shared H100.", "a look for atoms to remove, on the learned potential PET-MAD-S (1.6): 27 s on 32 vCPUs (AMD EPYC 9755)."]}